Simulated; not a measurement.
{"formula": "InTa2S6", "space_group": "P-3m1", "property": "orbital make-up of the electronic states", "method": {"name": "r²SCAN, with Löwdin's projections of the states", "program": "our DFT code", "known_error": "In our tests on 61 crystals, our DFT code and VASP agreed within 0.05 eV on a centre and 1 point on a share nine times in ten, but another choice of orbitals often changes a share by 10 to 60% of itself, and typically moves a centre by 0.1 eV, or by 0.3 for an early metal's d and 0.7 for a metal's p."}, "notes": ["Our DFT code projects the states on free atoms' orbitals, made orthogonal by Löwdin's method, and our own script averages over energy, so counts and shares are approximate.", "A shell's centre is the mean energy of the middle 80% of its filled states, over all its element's atoms, and its marks are the means around their 10% and 90% points. Its count includes its share of the bonds, so a formally empty shell has one too.", "Energies are from the Fermi level, and states are counted down to −17 eV. A shell may have gaps between its marks, so its centre is a mean and needn't be a level. Weight in a distant band can pull a mark far out, and the centre too.", "Densities of states are of both spins, and are converged to about 5%, except beside narrow peaks and in dips. Those at the Fermi level are averaged over about 0.1 eV, so beside a steep edge they take in its tail.", "The rest of the states lies in shells that aren't named, such as most elements' outer s, or in no orbital, as between the atoms. Most metals' empty p shells aren't projected on, so their neighbours' counts and shares take in part of that weight.", "These states are calculated without spin–orbit coupling, which would split In 5p and Ta 5d."], "values": {"filled_shells": {"In 5s": {"electrons_per_atom": 1.1, "centre_eV": -6.17, "lower_mark_eV": -13.1, "upper_mark_eV": -0.6}, "In 5p": {"electrons_per_atom": 1.5, "centre_eV": null, "lower_mark_eV": null, "upper_mark_eV": -2.5}, "Ta 5d": {"electrons_per_atom": 3.5, "centre_eV": null, "lower_mark_eV": null, "upper_mark_eV": -1.5}, "S 3p": {"electrons_per_atom": 4.5, "centre_eV": -3.51, "lower_mark_eV": -5.7, "upper_mark_eV": -1.6}}, "states_at_the_fermi_level_per_eV_per_atom": 0.27, "mean_states_per_eV_per_atom_in_ranges_from_the_fermi_level": {"−1.5 to 0 eV": 0.23, "−0.3 to 0 eV": 0.22, "0 to 0.3 eV": 0.3, "0 to 1.5 eV": 0.49}, "shares_at_the_fermi_level_percent": {"Ta 5d": 53, "S 3p": 25, "In 5s": 11, "In 5p": 4, "the rest": 7}, "states_at_the_fermi_level_per_eV_per_atom_of_its_element": {"In 5s": 0.28, "In 5p": 0.094, "Ta 5d": 0.65, "S 3p": 0.1}}, "structure": {"cell": {"a": 10.722, "c": 5.926}, "sites": [["In", "1a", 0, 0, 0], ["In", "2d", "1/3", "2/3", 0.4775], ["Ta", "6g", 0.344, 0, 0], ["S", "6i", 0.1208, 0.8792, 0.7697], ["S", "6i", 0.2135, 0.7865, 0.2417], ["S", "6i", 0.4522, 0.5478, 0.7488]], "relaxed_in": "r²SCAN", "starting_structure": "a calculated one from the Alexandria database"}, "ground_state": {"method": "r²SCAN", "program": "our DFT code", "energy_above_hull_meV_per_atom": 54, "magnetic_order": "none"}, "notes_on_the_results": {"notes": ["Part of In 5p lies far down, among the s bands, which pull its lower mark down to −13.8 eV, and can pull its centre too, which comes out at −7.56 eV, so neither is given as a value.", "Part of Ta 5d lies far down, among the s bands, which pull its lower mark down to −10.9 eV, and can pull its centre too, which comes out at −4.51 eV, so neither is given as a value.", "Within 1.5 eV of the Fermi level the density of states, per eV and atom and averaged over about 0.1 eV, is highest (0.85) at the lower end of that range. Within 1.5 eV of the Fermi level it is lowest (0.011) at −0.90 eV."]}, "run_times": {"this_property": ["Our DFT code, r²SCAN single point with density of states (27 atoms, 96 k-points, 539-point k-mesh for the density of states): 80 s on 16 vCPUs (Intel Xeon)."]}}